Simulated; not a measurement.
{"formula": "SmCrS3", "space_group": "Pnma", "property": "orbital make-up of the electronic states", "method": {"name": "r²SCAN, with Löwdin's projections of the states", "program": "our DFT code", "known_error": "In our tests on 61 crystals, our DFT code and VASP agreed within 0.05 eV on a centre and 1 point on a share nine times in ten, but another choice of orbitals often changes a share by 10 to 60% of itself, and typically moves a centre by 0.1 eV, or by 0.3 for an early metal's d and 0.7 for a metal's p."}, "notes": ["Our DFT code projects the states on free atoms' orbitals, made orthogonal by Löwdin's method, and our own script averages over energy, so counts and shares are approximate.", "A shell's centre is the mean energy of the middle 80% of its filled states, over all its element's atoms, and its marks are the means around their 10% and 90% points. Its count includes its share of the bonds, so a formally empty shell has one too.", "Energies are from the valence-band top, and states are counted down to −17 eV. A shell may have gaps between its marks, so its centre is a mean and needn't be a level. Weight in a distant band can pull a mark far out, and the centre too.", "The shares of the highest filled and the lowest empty state are means over any states that are degenerate with them. Those within 0.3 eV can differ, since a flatter band nearby can outweigh that state.", "The rest of the states lies in shells that aren't named, such as most elements' outer s, or in no orbital, as between the atoms. Most metals' empty p shells aren't projected on, so their neighbours' counts and shares take in part of that weight.", "The d shell of Sm is wide enough to take in part of the neighbours' states, so its weight in the filled states can be too high.", "The remaining notes are on the crystal's structure and ground state.", "The measured crystal that matches it was made under high pressure, and may be only metastable at normal pressure.", "Sm is calculated as trivalent, with its 4f electrons held in the core, so their moment and levels are left out. Its PAW file is pslibrary's, regenerated with an added f projector that was set by agreement with VASP.", "Sm's empty 4f level may really lie below the conduction band, and narrow the gap.", "r²SCAN can choose the wrong magnetic order, or give one to a crystal that really has none."], "caution": "The crystal's structure or ground state is in some doubt; see the notes after the results.", "values": {"filled_shells": {"Sm 5d": {"electrons_per_atom": 1.8, "centre_eV": null, "lower_mark_eV": null, "upper_mark_eV": -1.8}, "Cr 3d": {"electrons_per_atom": 4.7, "centre_eV": -2.56, "lower_mark_eV": -5.7, "upper_mark_eV": -1.1}, "S 3p": {"electrons_per_atom": 4.7, "centre_eV": -3.28, "lower_mark_eV": -5.3, "upper_mark_eV": -1.3}}, "shares_within_0.3_eV_of_the_valence_band_top_percent": {"S 3p": 87, "Cr 3d": 6, "Sm 5d": 3, "the rest": 4}, "shares_within_0.3_eV_of_the_conduction_band_bottom_percent": {"Sm 5d": 52, "Cr 3d": 28, "S 3p": 10, "the rest": 11}, "shares_of_the_highest_filled_state_percent": {"S 3p": 91, "Sm 5d": 4, "Cr 3d": 1, "the rest": 4}, "shares_of_the_lowest_empty_state_percent": {"Sm 5d": 54, "Cr 3d": 27, "S 3p": 7, "the rest": 12}}, "structure": {"cell": {"a": 7.668, "b": 3.749, "c": 13.037}, "sites": [["Sm", "4c", 0.0908, 0.25, 0.1712], ["Cr", "4c", 0.345, 0.25, 0.949], ["S", "4c", 0.1943, 0.25, 0.7894], ["S", "4c", 0.3394, 0.25, 0.5058], ["S", "4c", 0.4833, 0.25, 0.1113]], "relaxed_in": "r²SCAN", "starting_structure": "a measured one from the Crystallography Open Database"}, "ground_state": {"method": "r²SCAN", "program": "our DFT code", "energy_above_hull_meV_per_atom": 0, "magnetic_order_without_4f_moments": "antiferromagnetic"}, "notes_on_the_results": {"notes": ["Part of Sm 5d lies far down, among the s bands, which pull its lower mark down to −12.7 eV, and can pull its centre too, which comes out at −4.44 eV, so neither is given as a value.", "The remaining notes are on the crystal's structure and ground state.", "Against the structure on which the magnetic orders were first compared, the lowest one's relaxation strains the crystal by up to 1.6% and shifts atoms by up to 0.07 Å.", "Without a U, the gap in r²SCAN of a compound with moments on an open d shell can be several times too narrow."]}, "run_times": {"this_property": ["Our DFT code, r²SCAN single point with density of states (20 atoms, 96 k-points, 600-point k-mesh for the density of states, spin-polarised): 2.8 min on 16 vCPUs (AMD EPYC)."]}}